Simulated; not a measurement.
{"formula": "Y2ZnGa3", "space_group": "Imm2", "property": "electric field gradients and quadrupole couplings", "method": {"name": "r²SCAN", "program": "dft", "known_error": "In our tests on 74 crystals, 83 quadrupole couplings of various elements lay typically 10% from the measured ones, and within 25% four times in five, though small ones can be far off."}, "notes": ["The gradients are for atoms at rest. Vzz is the tensor's principal value of largest size. A coupling is the size of eQVzz/h, for the isotope's tabulated quadrupole moment Q (Stone, IAEA, INDC(NDS)-0833, 2021). A site's number counts its element's sites in the structure's order."], "caution": "Some of these results are doubtful; see the notes after them.", "structure": {"cell": {"a": 4.315, "b": 7.521, "c": 7.463}, "sites": [["Y", "4d", 0, 0.2495, 0], ["Zn", "2a", 0, 0, 0.3315], ["Ga", "2a", 0, 0, 0.6635], ["Ga", "2b", 0, 0.5, 0.3348], ["Ga", "2b", 0, 0.5, 0.6699]], "relaxed_in": "r²SCAN", "starting_structure": "a calculated one from the Alexandria database"}, "values": {"sites": {"Y": {"Vzz_1e21_V_per_m2": -0.89, "asymmetry": 0.02}, "Zn": {"Vzz_1e21_V_per_m2": 5.75, "asymmetry": 0.08, "isotope": "67Zn", "quadrupole_coupling_size_MHz": 17.0, "highest_NQR_line_MHz": 5.08}, "Ga1": {"Vzz_1e21_V_per_m2": 4.15, "asymmetry": 0.78, "Vzz_axis": "along b", "isotope": "69Ga", "quadrupole_coupling_size_MHz": 17.1, "highest_NQR_line_MHz": 9.4}, "Ga2": {"Vzz_1e21_V_per_m2": 1.62, "asymmetry": 0.42, "Vzz_axis": "along b", "isotope": "69Ga", "quadrupole_coupling_size_MHz": 6.7, "highest_NQR_line_MHz": 3.44}, "Ga3": {"Vzz_1e21_V_per_m2": 5.61, "asymmetry": 0.66, "Vzz_axis": "along b", "isotope": "69Ga", "quadrupole_coupling_size_MHz": 23.2, "highest_NQR_line_MHz": 12.4}}}, "ground_state": {"method": "r²SCAN", "program": "dft", "energy_above_hull_meV_per_atom": 28, "magnetic_order": "none"}, "notes_on_the_results": {"notes": ["By Löwdin's projections, Ga1's p orbital along the axis of Vzz holds 0.83 electrons, and the two across it 0.87 each on average; Ga2's p orbital along the axis of Vzz holds 0.90 electrons, and the two across it 0.78 each on average; Ga3's p orbital along the axis of Vzz holds 0.84 electrons, and the two across it 0.96 each on average. These counts move charge from anions to cations, so they compare only between sites with like neighbours, and to about 0.03 electron. In our tests an imbalance of under 0.2 electron followed the gradient poorly.", "At Y and Zn, a coarser mesh of k-points may change the gradient by up to a quarter, or by 0.04 × 10²¹ V/m² where it is small."]}, "run_times": {"this_property": ["r²SCAN single point with electric field gradients (6 atoms, 4,000 k-points): 32 s on 16 vCPUs (AMD EPYC).", "r²SCAN single point with electric field gradients (6 atoms, 1,440 k-points): 43 s on 4 vCPUs (AMD EPYC).", "r²SCAN single point (6 atoms, 768 k-points): 31 s on 4 vCPUs (AMD EPYC).", "Together these used 13 vCPU-minutes."]}}